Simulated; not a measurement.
{"series": "Exchange of NMe2 in Si(NMe2)Z3 with NH3, in the gas", "what_changes": "the ligand Z, which stays", "about": "These values are gathered from the members' own records, and the series may have further members that aren't given here. A pair of members is compared in the methods that have both. The methods disagree on it if two put it in opposite orders, each by more than any stated margin, and it's otherwise too close to tell if one is within that margin. Signs are counted likewise. A percentage is null where the mean size is within the margin. Agreement between methods doesn't show that they're right.", "quantities": [{"quantity": "the reaction's enthalpy at 298 K, in kJ/mol", "methods_and_checks": ["Single points, in Gaussian bases, on PBE0-D3(BJ) structures, with shared vibrational and spin–orbit terms. CCSD(T) is in a triple-zeta basis, with MP2's correction to quadruple zeta. A member may never have been made. The check that follows covers only the members that are marked as within it. On 30 measured exchange enthalpies (nearly all the mean, per ligand, of replacing all of a centre's halides, methyls or hydrides with HF or water), ωB97M-V is off by a mean of 5 kJ/mol (11%), and passes the marks that were set beforehand."], "members": [{"member": "SiH3(NMe2) (Z = H)", "ωB97M-V": 3.6, "PBE0-D3(BJ)": 4.2, "r²SCAN-D4": 3.4, "ωB97M(2)": 4.4, "CCSD(T)": 4.6}, {"member": "SiMe3(NMe2) (Z = Me)", "ωB97M-V": 1.3, "PBE0-D3(BJ)": 1.1, "r²SCAN-D4": 0.0, "ωB97M(2)": 1.5, "CCSD(T)": 2.4}, {"member": "Si(NMe2)4 (Z = NMe2, dimethylamido)", "ωB97M-V": 8.6, "PBE0-D3(BJ)": 7.1, "r²SCAN-D4": 6.3, "ωB97M(2)": 8.4, "CCSD(T)": 9.1}], "agreement": {"margin": 4.0, "all methods": {"on_each_member's_sign": {"agree": 1, "disagree": 0, "too_close_to_tell": 2}, "on_each_pair's_order": {"agree": 1, "disagree": 0, "too_close_to_tell": 2}}, "PBE0-D3(BJ) against ωB97M-V": {"on_each_member's_sign": {"agree": 1, "disagree": 0, "too_close_to_tell": 2}, "on_each_pair's_order": {"agree": 1, "disagree": 0, "too_close_to_tell": 2}, "mean_difference": -0.367, "mean_absolute_difference_as_percent_of_the_mean_size": 17.0, "mean_absolute_difference_in_changes_between_members_as_percent_of_their_mean_size": 28.8}, "r²SCAN-D4 against ωB97M-V": {"on_each_member's_sign": {"agree": 1, "disagree": 0, "too_close_to_tell": 2}, "on_each_pair's_order": {"agree": 1, "disagree": 0, "too_close_to_tell": 2}, "mean_difference": -1.27, "mean_absolute_difference_as_percent_of_the_mean_size": 28.1, "mean_absolute_difference_in_changes_between_members_as_percent_of_their_mean_size": 28.8}, "ωB97M(2) against ωB97M-V": {"on_each_member's_sign": {"agree": 1, "disagree": 0, "too_close_to_tell": 2}, "on_each_pair's_order": {"agree": 1, "disagree": 0, "too_close_to_tell": 2}, "mean_difference": 0.267, "mean_absolute_difference_as_percent_of_the_mean_size": 8.9, "mean_absolute_difference_in_changes_between_members_as_percent_of_their_mean_size": 13.7}, "CCSD(T) against ωB97M-V": {"on_each_member's_sign": {"agree": 1, "disagree": 0, "too_close_to_tell": 2}, "on_each_pair's_order": {"agree": 2, "disagree": 0, "too_close_to_tell": 1}, "mean_difference": 0.867, "mean_absolute_difference_as_percent_of_the_mean_size": 19.3, "mean_absolute_difference_in_changes_between_members_as_percent_of_their_mean_size": 8.2}}}, {"quantity": "the saddle point's enthalpy over the separate reactants at 298 K, in kJ/mol", "methods_and_checks": ["Single points, in Gaussian bases, on PBE0-D3(BJ) structures, with shared vibrational and spin–orbit terms. CCSD(T) is in a triple-zeta basis, with MP2's correction to quadruple zeta. A member may never have been made. The check that follows covers only the members that are marked as within it. A check on 9 measured activation energies (of β-hydride elimination from alkyls of B, Al and Ga, and of the decay of SiH4, Si2H6 and GeH4) missed its marks, as only 5 gave a saddle in PBE0. With ωB97M-V added for such saddles, 9 of the same cases give one, and ωB97M-V is off by a mean of 10 kJ/mol (6.3%), and most on Si2H6, whose saddle lies under its products. Its changes between like molecules are 83% off, and too few are clear for a verdict. Any complex of the two reactants isn't calculated here. Where a Lewis acid meets a base such as NH3 or H2O, the barrier from their complex can be higher by 100 kJ/mol or more."], "members": [{"member": "SiH3(NMe2) (Z = H)", "ωB97M-V": 106.1, "PBE0-D3(BJ)": 92.1, "r²SCAN-D4": 91.2, "ωB97M(2)": 108.6, "CCSD(T)": 108.8}, {"member": "SiMe3(NMe2) (Z = Me)", "ωB97M-V": 133.1, "PBE0-D3(BJ)": 122.9, "r²SCAN-D4": 121.8, "ωB97M(2)": 134.9, "CCSD(T)": 133.3}, {"member": "Si(NMe2)4 (Z = NMe2, dimethylamido)", "ωB97M-V": 153.0, "PBE0-D3(BJ)": 142.3, "r²SCAN-D4": 139.3, "ωB97M(2)": 153.7, "CCSD(T)": 152.9}], "agreement": {"margin": 4.0, "all methods": {"on_each_member's_sign": {"agree": 3, "disagree": 0}, "on_each_pair's_order": {"agree": 3, "disagree": 0}}, "PBE0-D3(BJ) against ωB97M-V": {"on_each_member's_sign": {"agree": 3, "disagree": 0}, "on_each_pair's_order": {"agree": 3, "disagree": 0}, "mean_difference": -11.6, "mean_absolute_difference_as_percent_of_the_mean_size": 8.9, "mean_absolute_difference_in_changes_between_members_as_percent_of_their_mean_size": 8.1}, "r²SCAN-D4 against ωB97M-V": {"on_each_member's_sign": {"agree": 3, "disagree": 0}, "on_each_pair's_order": {"agree": 3, "disagree": 0}, "mean_difference": -13.3, "mean_absolute_difference_as_percent_of_the_mean_size": 10.2, "mean_absolute_difference_in_changes_between_members_as_percent_of_their_mean_size": 7.7}, "ωB97M(2) against ωB97M-V": {"on_each_member's_sign": {"agree": 3, "disagree": 0}, "on_each_pair's_order": {"agree": 3, "disagree": 0}, "mean_difference": 1.67, "mean_absolute_difference_as_percent_of_the_mean_size": 1.3, "mean_absolute_difference_in_changes_between_members_as_percent_of_their_mean_size": 3.8}, "CCSD(T) against ωB97M-V": {"on_each_member's_sign": {"agree": 3, "disagree": 0}, "on_each_pair's_order": {"agree": 3, "disagree": 0}, "mean_difference": 0.933, "mean_absolute_difference_as_percent_of_the_mean_size": 0.8, "mean_absolute_difference_in_changes_between_members_as_percent_of_their_mean_size": 6.0}}}]}